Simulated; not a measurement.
{"formula": "Mn3V2O8", "space_group": "I-4", "property": "effective masses", "method": {"name": "r²SCAN+U without spin–orbit coupling or phonons, as the bare bands' conductivity masses, averaged over each edge's carriers at 300 K", "program": "The DFT code and BoltzTraP2 26.3.1"}, "notes": ["A carrier's mass is the harmonic mean over directions.", "The distance to the next band is the least at one k-point, among the states within 0.1 eV of the edge.", "A density-of-states mass is that of one band with both spins which would hold as many carriers.", "The moments are held in their order, which a real crystal may have lost at 300 K. Another order, even of nearly the same energy, can halve or double a heavy mass.", "Values are capped at 50 mₑ. A heavier mass is only rough, and the interpolation's noise can make it far too light.", "These masses can depend strongly on the U, and with the same U two codes differed by a quarter in one of our tests. Real carriers in such a crystal may hop as small polarons, which are left out.", "Coordinates of k are in the reciprocal axes of the conventional cell.", "The remaining notes are on the crystal's structure and ground state.", "In our tests on oxides of divalent Mn or Ni, the gap in r²SCAN with a U was mostly too narrow, by up to 1.8 eV.", "r²SCAN+U can choose the wrong magnetic order, or give one to a crystal that really has none."], "caution": "Some of these results are doubtful; see the notes after them.", "structure": {"cell": {"a": 7.005, "c": 19.534}, "sites": [["Mn", "2a", 0, 0, 0], ["Mn", "4e", 0, 0, 0.2726], ["Mn", "4f", 0, 0.5, 0.0246], ["Mn", "8g", 0.2396, 0.245, 0.3733], ["V", "2b", 0, 0, 0.5], ["V", "2c", 0, 0.5, 0.25], ["V", "8g", 0.1504, 0.7529, 0.8759], ["O", "8g", 0.0034, 0.2764, 0.9476], ["O", "8g", 0.0035, 0.199, 0.811], ["O", "8g", 0.043, 0.2727, 0.1009], ["O", "8g", 0.0514, 0.2251, 0.6449], ["O", "8g", 0.0471, 0.2943, 0.2948], ["O", "8g", 0.0536, 0.2047, 0.4553]], "relaxed_in": "r²SCAN+U (U = 1.7 eV on Mn and 1 eV on V)", "starting_structure": "a calculated one from the Materials Project"}, "values": {"electron_mass_mₑ": 25, "electron_masses_by_direction_mₑ": {"in the ab plane": 18, "along c": "over 50"}, "electron_density_of_states_mass_mₑ": 12, "effective_density_of_conduction_states_at_300_K_per_cm3": 1.1e+21, "conduction_bottom_at": "zone-boundary point k = (0.5, 0, 0.5)", "distance_to_the_next_conduction_band_of_its_spin_eV": 0.01, "distance_to_the_conduction_bottom_of_the_other_spin_eV": 0.11, "hole_mass_mₑ": 4.3, "hole_masses_by_direction_mₑ": {"in the ab plane": 2.9, "along c": "over 50"}, "hole_density_of_states_mass_mₑ": 6.6, "effective_density_of_valence_states_at_300_K_per_cm3": 4.3e+20, "valence_top_at": "Γ", "distance_to_the_next_valence_band_of_its_spin_eV": 0.0, "distance_to_the_valence_top_of_the_other_spin_eV": 0.31}, "ground_state": {"method": "r²SCAN+U", "program": "dft", "energy_above_hull_meV_per_atom": 14, "magnetic_order": "ferrimagnetic"}, "notes_on_the_results": {"notes": ["Electrons, whose edge lies at the zone-boundary point k = (0.5, 0, 0.5): 18.4 mₑ in the ab plane and 100 along c, with a harmonic mean of 25.3. Their density-of-states mass, that of one band with both spins which would hold as many carriers as all their valleys do, is 12.1 mₑ. At the edge's own wavevector, the next band of its spin lies 0.09 eV higher. Among the states within 0.1 eV of the edge, that vertical distance falls to about 0.01 eV. The other spin's edge lies about 0.11 eV higher.", "Holes, whose edge lies at Γ: 2.93 mₑ in the ab plane and 72 along c, with a harmonic mean of 4.31. Their density-of-states mass, that of one band with both spins which would hold as many carriers as all their valleys do, is 6.63 mₑ. Two bands of one spin meet at the edge, to within 5 meV. The other spin's edge lies about 0.31 eV lower.", "HSE06 puts the conduction bottom near k = (0, 0, 0.67), so the electrons' masses may differ from these.", "HSE06 puts the valence top near k = (0, 0, 0.67), so the holes' masses may differ from these.", "The remaining notes are on the crystal's structure and ground state.", "The crystal lies 14 meV per atom above another structure of this formula, a measured one (COD 1563129) in space group Cmce."], "on_the_method": {"known_error": "We have no test on magnets or on bands as narrow as its electrons' and holes', whose masses depend strongly on the functional and the U, and whose real carriers often hop as small polarons."}}, "run_times": {"this_property": ["r²SCAN+U single point with band energies, 8 runs (39 atoms, 100 k-points, spin-polarised): from 31 s (bands at 2 k-points) to 8.0 min (bands at 160 k-points) on 16 vCPUs, summing to 31 min.", "BoltzTraP2, band interpolation and Boltzmann transport (39 atoms, 30 bands, 330 irreducible k-points): 9 s on 4 vCPUs (Intel Xeon).", "Together these used 8.2 vCPU-hours."]}}